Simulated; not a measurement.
{"formula": "C28H20Br2HgN8O2", "space_group": "P-1", "property": "doping limits", "method": {"name": "r²SCAN+rVV10 supercells of the charged native defects, at one k-point, corrected for their size, and set against HSE06's band edges", "program": "VASP 6.6.1, with our DFT code for the band edges and the permittivity, and pydefect 0.10.1 for the correction", "known_error": "Where two crystals' limits differed by 0.75 eV or more, the one with the lower value had reached the higher measured carrier density in 26 of 26 p-type pairs, mostly against three oxides, and 36 of 47 n-type ones, and in wide gaps the limits can be too hopeful by 0.7 eV or more."}, "notes": ["A limit is the Fermi level at which the first of these native defects costs nothing, and says nothing of whether a dopant dissolves or is shallow. The growth may be as rich in Br as the element is at 0 K, and isn't limited by the hot gas.", "The remaining notes are on the crystal's structure and ground state.", "The gap in r²SCAN+rVV10 is typically 20 to 30% too narrow, by our tests."], "caution": "The crystal's structure or ground state is in some doubt; see the notes after the results.", "structure": {"cell": {"a": 3.8, "b": 12.009, "c": 14.173, "alpha": 99.27, "beta": 90.89, "gamma": 90.61}, "sites": [["Hg", "1a", 0, 0, 0], ["C", "2i", -0.0024, 0.8959, 0.6616], ["C", "2i", 0.0158, 0.5637, 0.8015], ["C", "2i", 0.0369, 0.4776, 0.7216], ["C", "2i", 0.0421, 0.3037, 0.5709], ["C", "2i", 0.0741, 0.0953, 0.2415], ["C", "2i", 0.1016, 0.6321, 0.2733], ["C", "2i", 0.1281, 0.2075, 0.4042], ["C", "2i", 0.1332, 0.458, 0.1156], ["C", "2i", 0.1922, 0.4943, 0.6354], ["C", "2i", 0.1998, 0.4078, 0.5597], ["C", "2i", 0.1856, 0.0793, 0.7841], ["C", "2i", 0.2459, 0.6524, 0.1865], ["C", "2i", 0.2612, 0.5671, 0.1095], ["C", "2i", 0.2711, 0.0676, 0.6877], ["O", "2i", 0.3143, 0.2773, 0.3738], ["N", "2i", 0.0174, 0.2131, 0.4955], ["N", "2i", 0.0203, 0.9971, 0.8191], ["N", "2i", 0.1011, 0.717, 0.3494], ["N", "2i", 0.177, 0.9758, 0.6264], ["H", "2i", 0.1246, 0.8547, 0.4912], ["H", "2i", 0.1226, 0.6467, 0.7965], ["H", "2i", 0.1495, 0.3911, 0.0546], ["H", "2i", 0.2079, 0.1627, 0.2131], ["H", "2i", 0.2536, 0.1546, 0.8344], ["H", "2i", 0.3055, 0.5762, 0.63], ["H", "2i", 0.3144, 0.4175, 0.4924], ["H", "2i", 0.3432, 0.7363, 0.1818], ["H", "2i", 0.3736, 0.5843, 0.0435], ["H", "2i", 0.4214, 0.1331, 0.661], ["Br", "2i", 0.5657, 0.1709, 0.0259]], "relaxed_in": "r²SCAN+rVV10", "starting_structure": "a measured one from the Crystallography Open Database"}, "values": {"host_band_gap_eV": 2.5, "p_type_limit_above_valence_band_eV": null, "n_type_limit_below_conduction_band_eV": null, "growth_for_these_limits": "the only one that competing phases leave", "are_only_lower_bounds": true}, "ground_state": {"method": "r²SCAN+rVV10", "program": "our DFT code", "energy_above_hull_meV_per_atom": 231, "magnetic_order": "none"}, "notes_on_the_results": {"notes": ["The limits are from vacancies of Hg, C, O, N, H and Br; the vacancy of a whole C₁₄N₄H₁₀O group; interstitial Hg, C, O, N, H and Br; the antisites Hg on C, Hg on O, Hg on N, Hg on H, Hg on Br, C on Hg, C on O, C on N, C on H, C on Br, O on Hg, O on C, O on N, O on H, O on Br, N on Hg, N on C, N on O, N on H, N on Br, H on Hg, H on C, H on O, H on N, H on Br, Br on Hg, Br on C, Br on O, Br on N and Br on H. Of the sites of C, N and H, only three each were calculated. Net charges are in brackets, with any spin. The elements' usual charges are no guide here, so each is taken with its electrons paired at growing charges of both signs, up to one that is too great for it, and beyond 4 only as far as its ions' full charges lead. Unpaired electrons are tried where one of those states has a level for them. A listed state needn't be the defect's stable one anywhere in the gap, and at a high charge may include carriers that the host traps beside it. A defect that rebuilds its bonds in a way that wasn't calculated may cost less, which would make a limit too hopeful. No group was calculated as an interstitial. The supercell has 183 atoms, and its images lie 11.4 Å apart. There, at one mean-value k-point, away from Γ, VASP relaxed 667 defect structures with PBEsol, and then, with r²SCAN+rVV10, each defect's best at each charge that it held. A relaxation stops, often at its first step in the second functional, once it is predicted to gain under 4 meV more in the first or 8 meV in the second, and that gain is counted. One that runs out of steps may have up to 50 meV left. The size correction (after Kumagai and Oba) uses a static permittivity of 3.6 to 5.6 by axis.", "Aligned by the mean electrostatic potential, HSE06's valence-band top lies 0.26 eV below r²SCAN+rVV10's, and its conduction-band bottom 0.41 eV above r²SCAN+rVV10's, whose gap is 1.83 eV with the supercell's settings. These values leave out spin–orbit coupling, which hardly changes the ground state's gap. HSE06 can make a gap this wide too narrow, and both limits too hopeful. In our tests the limits were up to 0.7 eV too hopeful in main-group oxides and nitrides, and the gaps fell shortest in salts, while those of titanates and a tantalate were about right. The chemical potentials are bounded by the crystal's competing phases, calculated in our DFT code with r²SCAN+rVV10 at 0 K, and by H₂, N₂ and O₂ at 1000 K and 1 bar, with free energies from CODATA and the NIST-JANAF tables. Any lower form of its own formula is ignored. These energies put the crystal 231 meV per atom above its competing phases of other formulas, so it is taken as level with them, which narrows the chemical potentials' range or fixes them. No growth is in equilibrium with so unstable a crystal. Its own atoms' chemical potentials are on average 0.23 eV higher than those that are used, and one element's may be many times that, which could shift a limit either way.", "p-type limit: not settled, since a calculation gave no energy for C on Hg (2+), C on Br (3+), O on Hg (2+), O on Hg (4+), O on Br (+), N on Hg (+) and Br on N (2+), which might pin first. The structures that did settle put it at 1.28 eV or more, counted from the valence-band top into the gap. With the Fermi level at that value, N on C (+) costs nothing. This is with chemical potentials, counted from the elements at 0 K, of 0.00 eV for Hg, 0.00 eV for C, −2.56 eV for O, −0.13 eV for N, −0.44 eV for H and −1.70 eV for Br, in equilibrium with elemental C, elemental Hg, solid NH₃ from the Materials Project, solid NH₄Br from the Materials Project, solid C₃H₆N₆ and solid NH₄CH₂O₂N from the Materials Project. By these energies the crystal can't form from H₂, N₂ and O₂ at 1000 K and 1 bar (−0.71 eV for H, −1.03 eV for N and −1.10 eV for O).", "In that growth, with the Fermi level at the valence-band top, the formation energies, in the order in which the donors would pin it, are −1.28 eV for N on C (+), −0.97 eV for Hg on Br (+), −0.86 eV for the Br vacancy (+), −0.76 eV for interstitial H (+), −0.42 eV for H on O (+), 0.52 eV for interstitial Hg (2+), 0.44 eV for Hg on H (+), 0.55 eV for O on N (+), 0.68 eV for interstitial Hg (+, spin 1/2), 1.50 eV for Hg on O (2+), 0.78 eV for Hg on N (+), 1.68 eV for O on C (2+), 1.05 eV for the N vacancy (+), 1.06 eV for H on C (+), 2.13 eV for Hg on C (2+), 4.42 eV for C on H (3+), 3.19 eV for C on H (2+, spin 1/2), 1.61 eV for O on C (+, spin 1/2), 1.64 eV for Hg on O (+, spin 1/2), 1.74 eV for Br on O (+), 4.14 eV for interstitial C (2+), 2.09 eV for O on H (+), 2.21 eV for Hg on C (+, spin 1/2), 2.50 eV for interstitial Br (+), 2.59 eV for N on H (+, spin 1/2), 2.85 eV for C on H (+), 3.26 eV for interstitial N (+), 3.46 eV for Br on C (+), 3.82 eV for interstitial C (+, spin 1/2) and 4.07 eV for C on Br (+). Where a defect costs more at a greater charge, by these energies it never takes that charge with the Fermi level in the gap. For the H vacancy (+) and H on N (2+) there is only a rough estimate from PBEsol, by which each would pin the Fermi level later. N on C (+) has 1 H at 1.04 Å, where C had 1 H at 1.08 Å.", "n-type limit: not settled, since a calculation gave no energy for interstitial C (2−), C on Hg (2−), C on Br (−), O on Hg (2−), O on Hg (4−), N on Hg (−) and N on Br (2−), which might pin first. The structures that did settle put it at 0.84 eV or more, counted from the conduction-band bottom into the gap. With the Fermi level at that value, the Br vacancy (−) costs nothing. This is in the same growth.", "In that growth, with the Fermi level at the conduction-band bottom, the formation energies, in the order in which the acceptors would pin it, are −0.84 eV for the Br vacancy (−), −0.20 eV for Hg on Br (−), −0.15 eV for H on C (−), −0.09 eV for the N vacancy (−), −0.07 eV for C on N (−), 0.16 eV for O on H (−), 0.38 eV for H on Hg (−), 1.32 eV for Hg on N (2−, spin 1/2), 2.21 eV for Hg on N (3−), 0.86 eV for interstitial H (−), 0.86 eV for N on C (−), 1.77 eV for N on H (2−), 1.89 eV for Hg on C (2−), 1.04 eV for H on O (−), 1.17 eV for N on O (−), 1.22 eV for Hg on N (−), 1.30 eV for interstitial Br (−), 1.35 eV for O on Br (−), 2.78 eV for the C vacancy (2−), 3.14 eV for O on C (2−), 1.59 eV for N on H (−, spin 1/2), 1.63 eV for interstitial N (−), 1.75 eV for the H vacancy (−), 1.86 eV for the C vacancy (−, spin 1/2), 2.02 eV for O on N (−), 2.38 eV for Br on Hg (−), 3.14 eV for Br on O (−), 3.63 eV for C on O (−, spin 1/2) and 3.67 eV for C on H (−). Where a defect costs more at a greater charge, by these energies it never takes that charge with the Fermi level in the gap. For a lower form of O on N (−), Br on Hg (3−), Br on C (−) and Br on N (2−) there is only a rough estimate from PBEsol, by which each would pin the Fermi level later. Around the Br vacancy (−), one Hg atom nearby moves 1.5 Å towards the site, and then has 1 Hg at 2.66 Å, 1 Br at 2.68 Å and 2 N at 2.83 Å.", "The Hg vacancy (2+), the C vacancy (2+), the C vacancy (+), the O vacancy (2+), the O vacancy (+), the N vacancy (3+), the N vacancy (2+), the H vacancy (3+), the H vacancy (2+), the Br vacancy (3+), the Br vacancy (2+), the C₁₄N₄H₁₀O vacancy (2+), the C₁₄N₄H₁₀O vacancy (+), interstitial Hg (4+), interstitial Hg (3+), interstitial C (4+), interstitial C (3+), interstitial O (2+), interstitial O (+), interstitial N (3+), interstitial N (2+), interstitial H (3+), interstitial H (2+), interstitial Br (3+), interstitial Br (2+), Hg on C (4+), Hg on O (4+), Hg on O (3+), Hg on N (3+), Hg on N (2+), Hg on H (3+), Hg on H (2+), Hg on Br (3+), Hg on Br (2+), C on Hg (4+), C on Hg (3+), C on O (2+), C on N (+), C on N (3+), O on C (4+), O on C (3+), O on N (3+), O on N (2+), O on H (3+), O on H (2+), O on Br (3+), O on Br (2+), N on Hg (3+), N on Hg (2+), N on C (3+), N on C (2+), N on O (+), N on H (2+), N on Br (2+), H on Hg (+), H on C (3+), H on C (2+), H on O (3+), H on O (2+), H on N (4+), H on N (3+), H on Br (2+), H on Br (+), Br on Hg (+), Br on C (3+), Br on C (2+), Br on O (3+), Br on O (2+), Br on N (4+), Br on N (3+), Br on H (2+), Br on H (+) and the Hg vacancy (−) are left out, since each doesn't hold that charge here, and takes electrons from the valence band or from distant atoms. The Hg vacancy (2−), the C vacancy (4−), the C vacancy (3−), the O vacancy (2−), the O vacancy (−), the N vacancy (3−), the N vacancy (2−), the H vacancy (3−), the H vacancy (2−), the Br vacancy (3−), the Br vacancy (2−), the C₁₄N₄H₁₀O vacancy (2−), the C₁₄N₄H₁₀O vacancy (−), interstitial Hg (2−), interstitial Hg (−), interstitial C (4−), interstitial C (3−), interstitial O (2−), interstitial O (−), interstitial N (3−), interstitial N (2−), interstitial H (3−), interstitial H (2−), interstitial Br (3−), interstitial Br (2−), Hg on C (4−), Hg on C (3−), Hg on O (2−), Hg on O (−), Hg on H (−), Hg on Br (3−), Hg on Br (2−), C on Hg (4−), C on Hg (3−), C on O (2−), C on N (3−), C on N (2−), C on H (3−), C on H (2−), C on Br (3−), C on Br (2−), O on C (4−), O on C (3−), O on N (3−), O on N (2−), O on H (3−), O on H (2−), O on Br (3−), O on Br (2−), N on Hg (3−), N on Hg (2−), N on C (3−), N on C (2−), N on O (3−), N on O (2−), N on H (4−), N on H (3−), N on Br (4−), N on Br (3−), H on Hg (3−), H on Hg (2−), H on C (3−), H on C (2−), H on O (3−), H on O (2−), H on N (2−), H on Br (2−), H on Br (−), Br on Hg (2−), Br on C (3−), Br on C (2−), Br on O (3−), Br on O (2−), Br on N (4−), Br on N (3−), Br on H (2−) and Br on H (−) are left out, since each doesn't hold that charge here, and gives electrons to the conduction band or to distant atoms. The Hg vacancy (+), Hg on C (3+), C on N (2+), C on Br (5+), N on Br (+), Hg on C (−), O on C (−) and H on N (−) are left out, since each gave no energy, so a limit may in truth lie deeper in the gap. Whether a defect holds a charge was tested only in PBEsol or r²SCAN, so a state that is left out might be held with the Fermi level between r²SCAN's band edge and HSE06's. One of the runs for each of the C vacancy (2+), the N vacancy (3+), the H vacancy (+), interstitial C (2+), interstitial N (+), interstitial N (3+), interstitial H (+), interstitial Br (3+), Hg on C (2+), Hg on C (4+), Hg on N (3+), C on Hg (4+), C on O (2+), C on N (+), C on H (3+), C on Br (+), O on C (2+), O on C (4+), O on N (3+), O on H (3+), O on Br (3+), N on H (2+), N on Br (2+), H on C (+), H on C (3+), H on O (3+), H on N (2+), H on N (4+), Br on Hg (+), Br on C (+), Br on C (3+), Br on N (4+), Br on H (2+), the C vacancy (2−), the C vacancy (4−), the N vacancy (−), the N vacancy (3−), the H vacancy (−), the H vacancy (3−), interstitial Hg (2−), interstitial C (4−), interstitial O (2−), interstitial N (−), interstitial H (−), interstitial Br (3−), Hg on C (2−), Hg on N (−), Hg on N (3−), Hg on H (−), C on Hg (4−), C on H (−), C on H (3−), C on Br (3−), O on C (2−), O on C (4−), O on N (3−), N on C (−), N on O (−), N on H (2−), N on Br (4−), H on Hg (3−), H on C (−), H on N (2−), Br on C (−), Br on C (3−) and Br on N (4−) gave no usable energy, so a cheaper form may have been missed. A hole or an electron in a wide orbital that is made of a band's own states is taken to move with that band's edge from r²SCAN to HSE06. The formation energies above include that change, which is 0.51 eV for C on H (3+), 0.26 eV for C on H (2+, spin 1/2), 0.51 eV for C on Br (+), 0.51 eV for O on H (+), 0.81 eV for H on O (−) and 0.81 eV for Br on O (−).", "The remaining notes are on the crystal's structure and ground state.", "The crystal's relaxation moved far from the starting structure.", "Its volume ends 7% smaller than in the measured structure from which it began. The calculation leaves out thermal and zero-point expansion."]}, "run_times": {"this_property": ["Our DFT code, r²SCAN single point, 2 runs (61 atoms): 10 s (16 k-points) and 21 s (72 k-points) on 16 vCPUs.", "Our DFT code, r²SCAN single point with band energies, 3 runs (61 atoms): from 17 s (16 k-points, bands at 30 k-points) to 30 s (16 k-points, bands at 71 k-points) on 16 vCPUs, summing to 73 s.", "Our DFT code, HSE06 single point with band energies (61 atoms, 20 k-points, bands at 2 k-points): 9.7 min on 32 vCPUs (Intel Xeon).", "Our DFT code, r²SCAN DFPT Γ-point phonons, permittivity and Born charges with their ground state (61 atoms, 24 k-points, further k-points of its own for the field's response): 3.3 min on 16 vCPUs (AMD EPYC).", "Our DFT code, r²SCAN DFPT Γ-point phonons with their ground state (61 atoms, 108 k-points): 51 min on 16 vCPUs (Intel Xeon).", "pydefect, finite-size charge corrections, 544 runs: 2 to 6 s each on 4 vCPUs, summing to 23 min.", "Our DFT code, r²SCAN DFPT permittivity and Born charges with their ground state (61 atoms, 24 k-points, further k-points of its own for the field's response): 2.5 min on 16 vCPUs (Intel Xeon).", "Our DFT code, RPA@r²SCAN dielectric matrix at one q-point with its ground state (61 atoms, 2 k-points, 2,662 empty bands, 100 eV screening cutoff): 7.9 min on 16 vCPUs (Intel Xeon).", "Our DFT code, DD-RSH-CAM single point (61 atoms, 20 k-points): 7.4 min on 32 vCPUs (Intel Xeon).", "Our DFT code, DD-RSH-CAM's screened stand-in single point with band energies (61 atoms, 20 k-points, bands at 2 k-points): 7.9 min on 32 vCPUs (Intel Xeon).", "Its runs, timed or not, include those on the perfect crystal, and any on an element, but not those behind its hull of competing phases."]}}